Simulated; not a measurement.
{"formula": "Sr3Mn2TcO9", "space_group": "P-3m1", "property": "relaxed structure and formation energy", "method": {"name": "r²SCAN+U (U = 1.7 eV on Mn)", "program": "dft", "known_error": "On oxides and halides with a U in our tests, it missed measured formation enthalpies by 0.03 eV per atom and volumes by 1% on average. Its competing phases and elements may have used any of our builds. Put on one zero, their energies agreed within 0.13 meV per atom in nine of ten, but about one magnetic run in fifty ended in another state."}, "notes": ["A learned potential took the relaxation's first steps, and DFT finished it. No distortion of lower symmetry was looked for, except any that an order of spins or orbitals brings, so the crystal may be unstable against one.", "The hull is built from a list of measured and predicted phases of these elements, in the same method. Most of those were relaxed by a learned potential and then loosely by DFT, which in a few left the potential's cell as it was.", "The energies of the metals with a U, and of O₂, F₂ and Cl₂, each have a shift that is fitted to measured formation enthalpies.", "The density takes Tc's mass number as 98.", "The states at the Fermi level are averaged over about 0.1 eV.", "A label such as Sr1 counts that element's sites, in the structure's order.", "The formation energy is relative to fcc Sr (ferromagnetic in r²SCAN, unlike the real metal; the moments lower that metal by about 8 meV per Sr atom), Mn's fitted energy, hcp Tc and O₂'s fitted energy.", "Our list of phases has no other structure of this formula, so none was compared.", "Technetium has no stable isotope, so this crystal is radioactive.", "r²SCAN+U can choose the wrong magnetic order, or give one to a crystal that really has none."], "caution": "Some of these results are doubtful; see the notes after them.", "values": {"formation_energy_eV_per_atom": -2.528, "energy_above_hull_meV_per_atom": 11, "band_gap_eV": 0.0, "states_at_fermi_level_per_eV_per_atom": 0.29, "unenhanced_sommerfeld_coefficient_mJ_per_K2_per_mol_of_atoms": 0.68, "density_g_per_cm3": 5.75, "volume_Å3_per_atom": 11.83, "magnetic_order": "ferrimagnetic", "kind_of_order_is_decided_in_this_method": true, "net_moment_μB_per_formula_unit": 5.88, "dimensions_of_bonding": 3, "is_polar": false, "nearest_neighbours_Å": {"Mn–O": 1.92, "Tc–O": 1.92, "Sr–O": 2.7}, "neighbours": {"Sr1": "12 O (6 at 2.75 and 6 at 2.76 Å) [SrO₁₂ cuboctahedron]", "Sr2": "12 O (3 at 2.70, 6 at 2.75 and 3 at 2.81 Å) [SrO₁₂ cuboctahedron]", "Mn": "6 O (3 at 1.92 and 3 at 2.00 Å) [MnO₆ octahedron]", "Tc": "6 O at 1.92 Å [TcO₆ octahedron]", "O1": "2 Mn at 1.92 Å (180° apart) and 4 Sr (2 at 2.70 and 2 at 2.75 Å)", "O2": "1 Tc at 1.92 Å, 1 Mn at 2.00 Å (Tc–O–Mn 179°) and 4 Sr (2 at 2.75, 1 at 2.76 and 1 at 2.81 Å)"}, "shortest_distances_of_other_pairs_Å": {"Sr–Mn": 3.27, "Sr–Tc": 3.38, "Mn–Mn": 3.85, "Sr–Sr": 3.85, "Mn–Tc": 3.92}, "lowest_mixture_of_other_formulas": [{"formula": "SrMnO3", "space_group": "C222_1", "share_of_atoms": 0.667, "formation_energy_eV_per_atom": -2.551, "structure_is_from": "the Materials Project"}, {"formula": "SrTcO3", "space_group": "Imma", "share_of_atoms": 0.333, "formation_energy_eV_per_atom": -2.516, "structure_is_from": "the Materials Project"}], "energy_above_that_mixture_meV_per_atom": 11}, "structure": {"cell": {"a": 5.504, "c": 6.763}, "sites": [["Sr", "1a", 0, 0, 0], ["Sr", "2d", "1/3", "2/3", 0.3223], ["Mn", "2d", "1/3", "2/3", 0.8393], ["Tc", "1b", 0, 0, 0.5], ["O", "3e", 0.5, 0, 0], ["O", "6i", 0.165, 0.835, 0.6639]], "relaxed_in": "r²SCAN+U (U = 1.7 eV on Mn)", "before_relaxation": {"source": "a calculated one from the Alexandria database", "space_group": "P-3m1", "cell": {"a": 5.612, "c": 6.909}, "sites": [["Sr", "1a", 0, 0, 0], ["Sr", "2d", "1/3", "2/3", 0.3167], ["Mn", "2d", "1/3", "2/3", 0.8398], ["Tc", "1b", 0, 0, 0.5], ["O", "3e", 0.5, 0, 0], ["O", "6i", 0.1627, 0.8373, 0.6606]]}}, "notes_on_the_results": {"notes": ["Through its 12 O, Sr1 shares faces with 6 Sr, 6 Mn and 2 Tc, and corners with 12 Sr. Through its 12 O, Sr2 shares faces with 6 Sr, 5 Mn and 3 Tc, and corners with 12 Sr. Through its 6 O, Mn shares faces with 8 Sr, and corners with 3 Mn (Mn–O–Mn 180°) and 3 Tc. Through its 6 O, Tc shares faces with 8 Sr, and corners with 6 Mn.", "Occupations of the d shells' natural orbitals, out of 1 for each spin, with U = 1.7 eV on Mn: Mn, majority 0.99 × 3, 0.68 × 2 and minority 0.21 × 2, 0.11 × 3.", "The electrons with a U may settle in several states, and this is the lowest that a search found in this cell.", "The crystal comes out as a metal with its U, which suits insulators: a U favours moments, and an order of charges or orbitals that would open a gap can be missed."]}, "run_times": {"relaxation_and_ground_state": ["The learned potential PET-OMat, first guess at the structure, which DFT may not use (15 atoms): 11 s on 4 vCPUs (AMD EPYC).", "r²SCAN+U single point, 17 runs (15 atoms, spin-polarised): from 6 s to 48 s (both of those: 36 k-points, light settings) on 4 vCPUs, summing to 7.5 min.", "r²SCAN+U single point, 11 runs (spin-polarised): from 9 s (30 atoms, 72 k-points, light settings) to 2.4 min (60 atoms, 96 k-points, light settings) on 16 vCPUs (Intel Xeon), summing to 6.3 min.", "r²SCAN+U search for the lowest filling of the orbitals, 2 runs (15 atoms, 18 k-points, spin-polarised, light settings): 11 s to 2.7 min each on 4 vCPUs (Intel Xeon).", "r²SCAN+U single point, 4 runs (15 atoms, 4×4×4 k-mesh, spin-polarised): 1.7 to 2.1 min each on 4 vCPUs (Intel Xeon), summing to 7.4 min.", "r²SCAN+U relaxation, 3 runs (spin-polarised): from 29 s (15 atoms, 288 k-points, 7 steps) to 1.7 min (30 atoms, 120 k-points, 13 steps) on 16 vCPUs (Intel Xeon), summing to 3.1 min.", "r²SCAN+U single point with band energies (15 atoms, 486 k-points, bands at 131 k-points, spin-polarised): 32 s on 16 vCPUs (Intel Xeon).", "Together these used 3.8 vCPU-hours."]}}